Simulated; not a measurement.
{"property": "hyperfine couplings of a paramagnetic defect, as ESR and ENDOR would see them", "host": "wurtzite GaN", "formula": "GaN", "defect": "Mn on a site of Ga next to an interstitial N", "symbol": "Mn_Ga–N_i", "charge": 0, "spin_S": "5/2", "method": "Every coupling is calculated by DFT, and not measured, in the plane-wave PAW program VASP 6.6.1 (a patched build), with the tensors as in Szász, Hornos, Marsman and Gali (Phys. Rev. B 88, 075202). Each is under its method's name: the screened hybrid HSE06; DD-PBE0, an unscreened hybrid with a share of 1/ε∞ = 0.184 of exact exchange (with ε∞ from r²SCAN in our DFT code); the meta-GGA r²SCAN; or the GGA PBEsol. With less exact exchange a trapped carrier tends to spread further. The cell has 156 sites, on r²SCAN's lattice from our DFT code, with the Γ point alone, a cutoff of 405 eV and the PAW files Ga_d_GW, Mn_pv and N. The starting structure and the spin came from an earlier search over sites, shapes and spins, in r²SCAN and HSE06 in our DFT code. HSE06 relaxed it at that spin, aiming at forces under 0.05 eV/Å. Each method was then made self-consistent at that one structure and spin, from HSE06's orbitals. To show the one k-point's error, which is probably smaller in the hybrids, PBEsol was also run on a 2×2×2 Monkhorst–Pack mesh. The contact term includes VASP's perturbative term for the core's polarisation at Mn and N, which VASP finds with a GGA's potential in every method. It leaves out the frozen core's polarisation at Ga. No zero-field splitting is given, since this method can't give one for spins on heavier atoms or on separate anions. The calculation is scalar-relativistic, with no spin–orbit coupling, and so has no g shift and no orbital term. It has no vibrations either. Nuclear spins, moments and abundances are from EasySpin's table, after Stone (IAEA INDC(NDS)-0658 and 0650).", "lab_check": "For transition-metal guests' own nuclei, the method missed its check against 28 measured couplings: HSE06's median error in a coupling's size was 39%, with 8 within 30%. DD-PBE0's was 39%, r²SCAN's 51% and PBEsol's 48%. Even the 16 d³ and d⁵ ions of V to Fe, which have little orbital moment, were all too small in size in HSE06, by 30 to 57%. The 5 d⁷ and d⁸ ions of Co, Ni and Cu, whose orbital term is left out, were all too large, by 15 to 216%. For nuclei other than transition-metal guests' own, the method passed its check against 73 measured couplings of 45 centres: HSE06's median error in a coupling's size was 7%, with 65 within 30%. DD-PBE0's was 7%, r²SCAN's 10% and PBEsol's 19%. HSE06's median error in 16 measured quadrupole couplings' sizes was 8%, and 58 of 71 centres had the point group of their source's model. Signs weren't checked, and many of the measured values were read from abstracts or from others' tables. Another 8 measured centres have no finished calculation.", "known_error": "In tests in HSE06 on a few centres, the largest coupling of the atom with the most spin changed by up to 7% in a cell twice as large (5 centres, in SiC, AlN, Si₃N₄ and HfO₂), by up to 3% with a higher cutoff and finer grids (9 centres), and by under 1% when relaxed further (10). In the first two of those tests, weaker couplings changed by up to 11% and 6%. All of those were at the Γ point. For five more centres in smaller cells of InGaZnO₄, In₂O₃ and ZnO, three of them at a mean-value point, the higher cutoff and finer grids changed none by over 4%. In narrower gaps the spin reaches further, and the errors are larger: for Se⁺ in Si, in PBEsol, 512 sites on a mesh changed the nearest Si's coupling by about 20%, and a weaker one by over a factor of two. Each PAW file was tested on a few small radicals or free ions, against all-electron X2C in PySCF in the same functional, with the coupling's operator by our own code. Each isotope below has VASP's error in a for the worst test with s-like spin, and for the worst with pure p or d spin, whose a comes from polarisation alone, where there was such a test. Those errors are percentages of the all-electron HSE06 value, and a positive one lies on the side away from zero. With p or d spin, much of r²SCAN's and PBEsol's difference from HSE06 in a is this error in the core's treatment, so b and the atoms' spins compare the functionals more fairly. The field gradients weren't tested in that way. Quadrupole couplings of B, Zn, Ga, Ge and In may be somewhat off. Searching 61 defects again, with three times the random moves, found a lower state at 7 of their 183 stable charges (4%).", "definitions": "Couplings are for H = S·A·I, with the state's whole spin S, and include the sign of the isotope's magnetic moment. The isotropic part a is the contact term. The axial part b is half of the dipolar principal value of largest size, so an axial tensor has a + 2b along its axis and a − b across it. At g = 2, 28.0 MHz splits a line by 1 mT. Vzz is the electric field gradient's principal value of largest size, and η is |Vxx − Vyy|/|Vzz|. In the methods other than HSE06, b and Vzz are from the principal values whose axes lie nearest to HSE06's. An atom's spin is the net spin, in electrons, of all the space that is nearer to it than to any other atom, so a vacancy's is shared among its neighbours. The parts by angular momentum are those within its PAW sphere, which misses much of a diffuse orbital and can take in some of a neighbour's. Places are in Å from the defect's middle. They and the axes are in the Cartesian frame of the primitive cell below. A small v is a vacancy.", "notes": ["The search's lowest state has opposed spins, whose couplings one determinant can't give, so the state with those spins parallel is given by our choice.", "Another state, with Sz = 3/2, was relaxed too, and in HSE06 lies 0.24 eV below this one, so this isn't HSE06's ground state. That one has opposed spins, and so is a mixture of spin states, whose own energies usually lie further apart.", "Spin lies in the d shell of Mn. Except in high-spin d⁵ and octahedral d³, the missing orbital term can change its couplings by up to a factor of three, or even their sign."], "structure_in_HSE06": {"in_words": "One Mn lies on a 4-fold site of Ga, with 5 N at 1.89 to 2.07 Å. One N lies 0.78 Å from a 4-fold site of N, with 1 N at 1.30 Å, 1 Ga at 1.85 Å and 1 Mn at 1.89 Å. Those two atoms are 1.89 Å apart. Of the host's other atoms, these have drawn apart: Ga–N from 1.95 to 2.90 Å.", "atoms_as_element_x_y_z_spin": ["N -0.62 0.56 0.15 0.52", "Mn 0.11 -1.17 0.34 3.90", "N 0.51 0.61 -0.50 0.12", "Ga -1.92 1.83 0.53 -0.01", "N 1.73 -2.12 -0.28 0.03", "N -1.63 -2.07 -0.29 0.07", "N 0.04 -1.11 2.41 0.07", "Ga 0.11 0.72 -2.44 0.03", "N -3.30 0.75 -0.25 0.02"]}, "spin_on_all_atoms_by_element": {"HSE06": {"Ga": 0.14, "Mn": 3.9, "N": 0.96}, "DD-PBE0": {"Ga": 0.15, "Mn": 3.83, "N": 1.02}, "r²SCAN": {"Ga": 0.16, "Mn": 3.76, "N": 1.08}, "PBEsol": {"Ga": 0.21, "Mn": 3.58, "N": 1.2}, "PBEsol on the mesh": {"Ga": 0.22, "Mn": 3.58, "N": 1.2}}, "isotopes": {"⁵⁵Mn": {"I": "5/2", "γ/2π_MHz/T": 10.529, "Q_barn": 0.33, "natural_abundance_percent": 100.0, "tests_on_radicals": {"with pure d spin": {"all_electron_a_in_HSE06_MHz": -291, "VASP's_error_percent": {"HSE06": -9, "r²SCAN": 13, "PBEsol": 0}}}}, "¹⁴N": {"I": "1", "γ/2π_MHz/T": 3.078, "Q_barn": 0.02044, "natural_abundance_percent": 99.632, "tests_on_radicals": {"with s-like spin": {"all_electron_a_in_HSE06_MHz": 127, "VASP's_error_percent": {"HSE06": 2, "r²SCAN": 13, "PBEsol": 5}}, "with pure p spin": {"all_electron_a_in_HSE06_MHz": 26.2, "VASP's_error_percent": {"HSE06": 6, "r²SCAN": 67, "PBEsol": 22}}, "VASP's_error_in_b_in_HSE06_percent": 3}}, "⁶⁹Ga": {"I": "3/2", "γ/2π_MHz/T": 10.248, "Q_barn": 0.171, "natural_abundance_percent": 60.108, "tests_on_radicals": {"with s-like spin": {"all_electron_a_in_HSE06_MHz": 1783, "VASP's_error_percent": {"HSE06": -1, "r²SCAN": -3, "PBEsol": 0}}, "with pure p spin": {"all_electron_a_in_HSE06_MHz": -310, "VASP's_error_percent": {"HSE06": 22, "r²SCAN": 31, "PBEsol": 5}}, "VASP's_error_in_b_in_HSE06_percent": -2}}}, "about_the_shells": "No symmetry was imposed on the runs. The approximate point group has those of the crystal's operations that keep the nearby atoms within 0.07 Å (0.2 Å in a flexible network, if its bonds match), and the main spins and their couplings within 15%, in HSE06 or on a mesh if one was run. Spins and tensors are averaged over it, since the supercell and its k-point often have less symmetry than the defect. Where they split like nuclei by more than that, the group found is too low. A shell is the nuclei of one element that lie about as far from the defect's middle and whose principal values match within about 5% of the largest, by symmetry or by chance. Its values are their mean, and its place, neighbours and axis are those of one of them. Only the defect's own atoms, those with the most spin and the most strongly coupled are given, and none that lies nearly as close to the defect's image in the next cell. The values are for one frozen structure, whose spin can be gathered on fewer atoms than ESR finds. A real centre that hops or tunnels between like distortions shows their average, and one on another of the host's sites may differ.", "approximate_point_group": "C1", "shells": [{"nucleus": "⁵⁵Mn", "count": 1, "role": "the defect's own and the one with the most spin in HSE06", "place_Å": "0.11 -1.17 0.34", "neighbours": "5 N at 1.89 to 2.07 Å", "spin_on_each_atom": {"HSE06": 3.903, "DD-PBE0": 3.828, "r²SCAN": 3.76, "PBEsol": 3.584, "PBEsol on the mesh": 3.584}, "spin_in_its_sphere_in_HSE06": {"s": 0.024, "p": 0.065, "d": 3.721}, "isotropic_a_MHz": {"HSE06": -89.1, "DD-PBE0": -86.0, "r²SCAN": -65.8, "PBEsol": -72.7, "PBEsol on the mesh": -72.8}, "core's_part_of_a_in_HSE06_MHz": -191, "axial_b_MHz": {"HSE06": -17.7, "DD-PBE0": -18.3, "r²SCAN": -18.3, "PBEsol": -18.6, "PBEsol on the mesh": -18.6}, "principal_values_in_HSE06_MHz": [-124, -85.3, -57.5], "axis_of_b_in_HSE06": "0.70 -0.70 -0.16", "quadrupole_coupling_eQVzz/h_MHz": {"HSE06": -27.3, "DD-PBE0": -27.7, "r²SCAN": -27.3, "PBEsol": -29.2, "PBEsol on the mesh": -29.4}, "η_in_HSE06": 0.99}, {"nucleus": "¹⁴N", "count": 1, "role": "the defect's own", "place_Å": "-0.62 0.56 0.15", "from_the_nearest_atom_with_the_most_spin_Å": 1.89, "neighbours": "1 N at 1.30 Å, 1 Ga at 1.85 Å and 1 Mn at 1.89 Å", "spin_on_each_atom": {"HSE06": 0.515, "DD-PBE0": 0.519, "r²SCAN": 0.53, "PBEsol": 0.506, "PBEsol on the mesh": 0.508}, "spin_in_its_sphere_in_HSE06": {"s": 0.012, "p": 0.333}, "isotropic_a_MHz": {"HSE06": 3.83, "DD-PBE0": 3.57, "r²SCAN": 7.46, "PBEsol": 2.76, "PBEsol on the mesh": 2.74}, "core's_part_of_a_in_HSE06_MHz": -5.3, "axial_b_MHz": {"HSE06": 7.22, "DD-PBE0": 6.98, "r²SCAN": 7.05, "PBEsol": 6.04, "PBEsol on the mesh": 6.06}, "principal_values_in_HSE06_MHz": [18.3, -5.1, -1.67], "axis_of_b_in_HSE06": "0.48 0.28 0.83", "quadrupole_coupling_eQVzz/h_MHz": {"HSE06": -1.7, "DD-PBE0": -1.64, "r²SCAN": -1.71, "PBEsol": -1.36, "PBEsol on the mesh": -1.33}, "η_in_HSE06": 0.65}, {"nucleus": "¹⁴N", "count": 1, "role": "the defect's own", "place_Å": "0.51 0.61 -0.50", "from_the_nearest_atom_with_the_most_spin_Å": 2.01, "neighbours": "1 N at 1.30 Å, 2 Ga at 1.96 to 1.98 Å and 1 Mn at 2.01 Å", "spin_on_each_atom": {"HSE06": 0.123, "DD-PBE0": 0.144, "r²SCAN": 0.152, "PBEsol": 0.191, "PBEsol on the mesh": 0.191}, "spin_in_its_sphere_in_HSE06": {"s": 0.001, "p": 0.057}, "isotropic_a_MHz": {"HSE06": 0.16, "DD-PBE0": 0.44, "r²SCAN": 2.25, "PBEsol": 1.11, "PBEsol on the mesh": 1.15}, "core's_part_of_a_in_HSE06_MHz": -0.97, "axial_b_MHz": {"HSE06": 2.95, "DD-PBE0": 2.84, "r²SCAN": 2.74, "PBEsol": 2.48, "PBEsol on the mesh": 2.49}, "principal_values_in_HSE06_MHz": [6.06, -4.62, -0.96], "axis_of_b_in_HSE06": "0.47 0.28 0.84", "quadrupole_coupling_eQVzz/h_MHz": {"HSE06": -1.9, "DD-PBE0": -1.92, "r²SCAN": -1.96, "PBEsol": -1.86, "PBEsol on the mesh": -1.85}, "η_in_HSE06": 0.79}, {"nucleus": "⁶⁹Ga", "count": 1, "place_Å": "1.84 1.73 0.40", "from_the_nearest_atom_with_the_most_spin_Å": 3.38, "neighbours": "4 N at 1.91 to 1.96 Å", "spin_on_each_atom": {"HSE06": 0.036, "DD-PBE0": 0.038, "r²SCAN": 0.039, "PBEsol": 0.042, "PBEsol on the mesh": 0.042}, "spin_in_its_sphere_in_HSE06": {"s": 0.01, "p": 0.031, "d": 0.008}, "isotropic_a_MHz": {"HSE06": 35.1, "DD-PBE0": 35.7, "r²SCAN": 40.1, "PBEsol": 39.9, "PBEsol on the mesh": 40.6}, "axial_b_MHz": {"HSE06": 4.64, "DD-PBE0": 4.73, "r²SCAN": 4.72, "PBEsol": 4.91, "PBEsol on the mesh": 4.89}, "principal_values_in_HSE06_MHz": [44.4, 30.5, 30.4], "axis_of_b_in_HSE06": "0.73 0.61 0.31", "quadrupole_coupling_eQVzz/h_MHz": {"HSE06": 33.4, "DD-PBE0": 33.2, "r²SCAN": 32.2, "PBEsol": 32.2, "PBEsol on the mesh": 32.1}, "η_in_HSE06": 0.34}, {"nucleus": "⁶⁹Ga", "count": 1, "place_Å": "0.11 0.72 -2.44", "from_the_nearest_atom_with_the_most_spin_Å": 3.36, "neighbours": "4 N at 1.91 to 1.98 Å", "spin_on_each_atom": {"HSE06": 0.032, "DD-PBE0": 0.033, "r²SCAN": 0.034, "PBEsol": 0.037, "PBEsol on the mesh": 0.037}, "spin_in_its_sphere_in_HSE06": {"s": 0.009, "p": 0.027, "d": 0.008}, "isotropic_a_MHz": {"HSE06": 30.2, "DD-PBE0": 30.9, "r²SCAN": 34.9, "PBEsol": 35.2, "PBEsol on the mesh": 35.3}, "axial_b_MHz": {"HSE06": 4.17, "DD-PBE0": 4.25, "r²SCAN": 4.22, "PBEsol": 4.4, "PBEsol on the mesh": 4.46}, "principal_values_in_HSE06_MHz": [38.5, 26.3, 25.7], "axis_of_b_in_HSE06": "0.15 -0.11 0.98", "quadrupole_coupling_eQVzz/h_MHz": {"HSE06": 40.0, "DD-PBE0": 39.8, "r²SCAN": 38.8, "PBEsol": 38.6, "PBEsol on the mesh": 38.7}, "η_in_HSE06": 0.25}, {"nucleus": "⁶⁹Ga", "count": 1, "place_Å": "-1.92 1.83 0.53", "from_the_nearest_atom_with_the_most_spin_Å": 3.62, "neighbours": "4 N at 1.85 to 1.92 Å", "spin_on_each_atom": {"HSE06": -0.013, "DD-PBE0": -0.011, "r²SCAN": -0.011, "PBEsol": -0.004, "PBEsol on the mesh": -0.004}, "spin_in_its_sphere_in_HSE06": {"s": -0.007, "p": -0.021, "d": 0.005}, "isotropic_a_MHz": {"HSE06": -22.1, "DD-PBE0": -19.9, "r²SCAN": -20.0, "PBEsol": -14.5, "PBEsol on the mesh": -14.5}, "axial_b_MHz": {"HSE06": -1.58, "DD-PBE0": -1.35, "r²SCAN": -1.32, "PBEsol": -0.81, "PBEsol on the mesh": -0.81}, "principal_values_in_HSE06_MHz": [-25.2, -20.7, -20.3], "axis_of_b_in_HSE06": "0.81 -0.47 -0.36", "quadrupole_coupling_eQVzz/h_MHz": {"HSE06": 24.7, "DD-PBE0": 24.2, "r²SCAN": 23.2, "PBEsol": 22.3, "PBEsol on the mesh": 22.2}, "η_in_HSE06": 0.12}, {"nucleus": "⁶⁹Ga", "count": 1, "place_Å": "3.24 -1.12 0.37", "from_the_nearest_atom_with_the_most_spin_Å": 3.13, "neighbours": "4 N at 1.92 to 1.96 Å", "spin_on_each_atom": {"HSE06": 0.009, "DD-PBE0": 0.009, "r²SCAN": 0.01, "PBEsol": 0.013, "PBEsol on the mesh": 0.013}, "spin_in_its_sphere_in_HSE06": {"s": 0.003, "p": 0.003, "d": 0.002}, "isotropic_a_MHz": {"HSE06": 10.6, "DD-PBE0": 11.3, "r²SCAN": 13.0, "PBEsol": 15.0, "PBEsol on the mesh": 14.8}, "axial_b_MHz": {"HSE06": 0.76, "DD-PBE0": 0.77, "r²SCAN": 0.77, "PBEsol": 0.83, "PBEsol on the mesh": 0.82}, "principal_values_in_HSE06_MHz": [12.1, 10.1, 9.55], "axis_of_b_in_HSE06": "0.94 0.28 0.18", "quadrupole_coupling_eQVzz/h_MHz": {"HSE06": -7.51, "DD-PBE0": -7.37, "r²SCAN": -7.07, "PBEsol": -6.84, "PBEsol on the mesh": -6.95}, "η_in_HSE06": 0.99}, {"nucleus": "⁶⁹Ga", "count": 1, "place_Å": "1.64 -2.04 -2.21", "from_the_nearest_atom_with_the_most_spin_Å": 3.1, "neighbours": "4 N at 1.93 to 1.96 Å", "spin_on_each_atom": {"HSE06": 0.006, "DD-PBE0": 0.007, "r²SCAN": 0.007, "PBEsol": 0.009, "PBEsol on the mesh": 0.009}, "spin_in_its_sphere_in_HSE06": {"s": 0.003, "p": 0.003, "d": 0.002}, "isotropic_a_MHz": {"HSE06": 9.84, "DD-PBE0": 10.4, "r²SCAN": 11.9, "PBEsol": 13.2, "PBEsol on the mesh": 13.5}, "axial_b_MHz": {"HSE06": 0.79, "DD-PBE0": 0.81, "r²SCAN": 0.81, "PBEsol": 0.87, "PBEsol on the mesh": 0.87}, "principal_values_in_HSE06_MHz": [11.4, 9.24, 8.84], "axis_of_b_in_HSE06": "-0.22 0.14 0.97", "quadrupole_coupling_eQVzz/h_MHz": {"HSE06": 6.43, "DD-PBE0": 6.38, "r²SCAN": 6.18, "PBEsol": 6.23, "PBEsol on the mesh": 6.3}, "η_in_HSE06": 0.82}], "agreement_between_methods": {"about": "Each is against HSE06. The overlap is 1 − Σ|s − s′|/Σ(|s| + |s′|) over all atoms, and is 1 where their spins are the same. The counts and the mean are over the shells above that have a principal value of 5 MHz or more in HSE06, and the mean is of the changes' sizes, in the principal value whose axis lies nearest to that of HSE06's largest.", "DD-PBE0": {"overlap_of_the_atoms'_spins": 0.98, "shells_with_the_same_sign_of_a": "8 of 8", "same_strongest_shell": true, "mean_change_in_the_largest_principal_value_percent": 4}, "r²SCAN": {"overlap_of_the_atoms'_spins": 0.97, "shells_with_the_same_sign_of_a": "8 of 8", "same_strongest_shell": true, "mean_change_in_the_largest_principal_value_percent": 17}, "PBEsol": {"overlap_of_the_atoms'_spins": 0.93, "shells_with_the_same_sign_of_a": "8 of 8", "same_strongest_shell": true, "mean_change_in_the_largest_principal_value_percent": 20}}, "host_crystal": {"space_group": "P6_3mc", "primitive_cell_Å": ["3.1839 0.0000 0.0000", "-1.5920 2.7574 0.0000", "0.0000 0.0000 5.1846"], "supercell_matrix": [[3, -1, 1], [-2, -3, 2], [1, -2, -2]], "nearest_image_Å": 12.6}, "run_times": ["a rough start in PBEsol or PBEsol+U, an HSE06 relaxation, and the couplings in HSE06 and then in the three other methods, and in PBEsol on a mesh, in VASP (157 atoms): 12,732 s on 32 vCPUs (Intel Xeon).", "a rough start in PBEsol or PBEsol+U and an HSE06 relaxation of the other state, in VASP (157 atoms): 11,883 s on 32 vCPUs (AMD EPYC)."]}